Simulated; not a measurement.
{"formula": "Na2InCrF8", "space_group": "Cmmm", "property": "magnetic ground state among collinear orders", "method": {"name": "r²SCAN+U (U = 1 eV on Cr)", "program": "dft", "known_error": "On oxides and halides with a U in our tests, it told rightly whether a magnet has a net moment or is an antiferromagnet in 158 of 184, missed measured ordered moments by 0.3 μB on average, and gave an order to 10 of 11 that really have none. Its competing phases and elements may have used any of our builds. Put on one zero, their energies agreed within 0.13 meV per atom in nine of ten, but about one magnetic run in fifty ended in another state."}, "notes": ["The moments are spins alone, and a site's is that within a sphere whose radius is about 0.4 of its atom's shortest bond.", "In our tests on five chlorides and bromides, the gap in r²SCAN with a U was up to 1.5 eV too narrow. We have tested no fluoride, whose gap may be several eV too narrow."], "caution": "Some of these results are doubtful; see the notes after them.", "values": {"magnetic_order": "ferromagnetic", "kind_of_order_is_decided_in_this_method": false, "net_moment_μB_per_formula_unit": 3.0, "magnetisation_T": 0.22, "site_moments_μB": {"Cr": 2.38}, "list_of_orders": [{"order": "spins opposed in none of the Cr–Cr pairs at 4.99 Å and all at 6.45 Å", "energy_meV_per_magnetic_atom": -0.1}, {"order": "spins opposed in half of the Cr–Cr pairs at 4.99 Å and all at 6.45 Å", "energy_meV_per_magnetic_atom": 0.0}, {"order": "parallel spins", "energy_meV_per_magnetic_atom": 0}, {"order": "spins opposed in half of the Cr–Cr pairs at 4.99 Å and none at 6.45 Å", "energy_meV_per_magnetic_atom": 0.0}, {"order": "spins opposed in all of the Cr–Cr pairs at 4.99 Å and all at 6.45 Å", "energy_meV_per_magnetic_atom": 0.0}]}, "structure": {"cell": {"a": 6.939, "b": 7.164, "c": 6.45}, "sites": [["Na", "4k", 0, 0, 0.2608], ["In", "2b", 0.5, 0, 0], ["Cr", "2c", 0.5, 0, 0.5], ["F", "4g", 0.2107, 0, 0], ["F", "4h", 0.2301, 0, 0.5], ["F", "8n", 0, 0.3228, 0.2691]], "relaxed_in": "r²SCAN+U (U = 1 eV on Cr)", "starting_structure": "a calculated one from the Alexandria database"}, "ground_state": {"method": "r²SCAN+U", "program": "dft", "energy_above_hull_meV_per_atom": 27}, "notes_on_the_results": {"notes": ["By their coarse meshes of k-points, the list's energies can be several meV off.", "The lowest orders that were compared lie within 1 meV per magnetic atom of each other, so in this method the crystal would order only below about 10 K, if at all, unless other pairs of spins couple more strongly.", "The magnetic order is undecided, since the lowest states are too close to rank with confidence. One of them has opposed spins and no net moment, and the values are for another.", "No state is clearly lower than this one, of those found from seven collinear starts. The list's distances and energies, per Cr, are from rougher runs with fewer k-points, on the structure relaxed from parallel spins. With the full k-points, and relaxed only where that promised a gain, the best other state lies 0.1 meV per Cr lower. That is so slight that parallel spins are shown by convention. The gap depends on the order: in r²SCAN+U and on the same k-points, another state, with opposed spins and no net moment, has a gap that is 0.10 eV wider. The list leaves out further states, from +0.1 up."]}}